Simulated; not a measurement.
{"formula": "HfZrV2As2", "space_group": "I4mm", "property": "optical response and colour of a metal", "method": {"name": "r²SCAN", "program": "dft", "known_error": "In our tests on 21 metals, its reflectance near 633 nm missed the measured one by 4 percentage points in the median, but by 19 to 28 in copper, TiN and AuAl₂, and in an earlier test by 38 in VN."}, "notes": ["The spectrum is that of independent particles, without local fields or spin–orbit coupling. The free electrons' damping isn't calculated, but taken as 0.1 eV. The transitions between bands are smeared by 0.1 eV, and their lifetimes, which would smooth peaks and dips, are left out.", "A reflectance is a flat surface's at normal incidence, and the colour is that of its mirror reflection in daylight. They and ε are means over polarisations. The film is free-standing and has that mean ε, and the sunlight is AM1.5G. The sphere is far smaller than the wavelength, and a value for a range is a mean over photon energy.", "These are the figures of the magnetic order that is given, and can change much with that order. The plasma energy and colour can be far off if the moments are false.", "The lowest plasmon is taken as the first energy at which ε₁ rises through zero with an ε₂ under 2, or under 5 if that zero is sharp. The strongest peak of energy loss can lie far higher. Over 8 eV ε₁ often grazes zero, so the plasmon can be many eV wide, and another zero could have counted. Its energy hasn't been tested against measurement."], "caution": "The crystal's structure or ground state is in some doubt; see the notes after the results.", "values": {"unscreened_plasma_energy_of_free_electrons_eV": 3.47, "least_unscreened_plasma_energy_over_polarisations_eV": 3.07, "polarisation_of_plasmon_and_onset": "across c", "lowest_plasmon_eV": 19.66, "interband_onset_eV": null, "reflectance_percent": {"450 nm": 54, "550 nm": 56, "633 nm": 55, "650 nm": 55}, "permittivity_at_633_nm": {"ε1": 4.5, "ε2": 25}, "interband_ε2": {"0.5 eV": 49, "0.75 eV": 31, "1 eV": 31, "1.25 eV": 28, "1.5 eV": 24, "2 eV": 24, "3 eV": 13, "5 eV": 10}, "colour_CIELAB": {"L*": 79, "a*": -2, "b*": 1, "C*": 2}, "sunlight_absorbed_by_an_opaque_piece_percent": 44, "daylight_through_a_10_nm_film_percent": 19, "width_of_hyperbolic_range_eV": 0.0, "absorption_of_a_small_sphere_in_water_um2_per_um3": {"400 to 700 nm": 14, "700 to 1350 nm": 4.6}, "mean_interband_ε2_from_800_to_2500_nm": 31}, "structure": {"cell": {"a": 3.754, "c": 14.117}, "sites": [["Hf", "2a", 0, 0, 0], ["Zr", "2a", 0, 0, 0.348], ["V", "4b", 0, 0.5, 0.1732], ["As", "2a", 0, 0, 0.5454], ["As", "2a", 0, 0, 0.8014]], "relaxed_in": "r²SCAN", "starting_structure": "a calculated one from the Open Quantum Materials Database"}, "ground_state": {"method": "r²SCAN", "program": "dft", "energy_above_hull_meV_per_atom": 7, "magnetic_order": "antiferromagnetic"}, "notes_on_the_results": {"notes": ["The free electrons' plasma energy is 3.47 eV (3.7 across c and 3.1 along c). The plasmon is given for light polarised across c, where the crystal conducts best. That polarisation's ε₁ first rises through zero at 0.79 eV, but with an ε₂ of 28 that is too damped to count as a plasmon. The lowest zero that is sharp, or has little loss, is the plasmon at 19.66 eV.", "For light polarised across c, the ε₂ of the transitions between bands is already over 1 at 0.3 eV, the lowest energy that is looked at, so no onset is given. A clear window, in which it stays under 1 just above the plasmon, is looked for only where the plasmon lies under 5 eV.", "At 633 nm, depending on the polarisation, it reflects 54% across c and 56% along c, a contrast of 2 points.", "The absorption of a small sphere of it in water has no strong, clear peak between 0.5 and 5 eV, but rises to 42 μm² per μm³ by 5 eV. The sphere's plasmon needs ε₁ near −3.5 and a small ε₂.", "From 6.42 eV to 7.03 eV, ε₁ is negative for one polarisation and positive for another, and that is the widest of several such stretches. But to count as hyperbolic it has to be larger in size than ε₂ in both, and no such range is 0.05 eV wide. Within that stretch it comes nearest at 6.93 eV, where ε is −1.3 + 10i across c and 1.4 + 10i along c.", "The remaining notes are on the crystal's structure and ground state.", "Only some starts reach its moments, and DFT often gives such a metal moments that the real one lacks, so this one's may not be real."]}, "run_times": {"this_property": ["r²SCAN single point with independent-particle optics (6 atoms, 1,125 k-points, 100 bands, k·p interpolation between the k-points, spin-polarised): 76 s on 16 vCPUs (AMD EPYC)."]}}